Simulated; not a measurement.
{"material": "Ir(001) on Ta₃N₅(011) (pseudobrookite structure)", "family": "metal films on covalent crystals", "design": {"metal": "Ir(001)", "substrate": "Ta3N5(011)"}, "interface": "Ir(001) on Ta₃N₅(011) (pseudobrookite structure)", "metal_structure": "fcc", "model": "A clean film on a clean face, at 0 K. It is strained to a common cell with at least six of its atoms to a layer, and never to a smaller one or a multiple of that, even where the two lattices match, so it usually meets the face at many different sites. The work of adhesion is the work to part them, or twice the metal's surface energy if that is less. The contact angle follows from it by the Young–Dupré equation.", "method": "r²SCAN+rVV10 with PAW at 450 eV, in the DFT code. The learned potential PET-MAD searched for the face's reconstruction and the film's placing, and DFT relaxed the lowest that it found, with the ceramic's lower half held and the film's outer layers rigid. There is no dipole correction. Each material's crystal and surface energy, and an insulator's band edges, were calculated once beforehand, and aren't among this design's timed runs.", "check_against_measurements": {"summary": "This method failed its check. The work of adhesion was compared with published wetting, mostly read at second hand. Nearly all is of liquid drops, whose works were divided by 0.78, the median ratio of the liquids' measured tensions to the calculated surface energies. On 27 pairs, changes were 0.65 J/m² off, where 0.45 was allowed and predicting none gives 0.61, and the values were 0.7 J/m² too high on average, perhaps because the measured faces were oxidised. Changes of metal on one crystal were 0.44 off, against 0.70, and changes of crystal 0.92, against 0.36. The angle was not scored, and the height and the barrier are unchecked. Only six of the listed crystals were compared, and no film of Sb, Bi or a compound.", "properties": {}}, "warnings": ["A barrier below about 1 eV may be no barrier at all, since r²SCAN's Fermi level stops near its own conduction edge, which lies up to 0.8 eV below HSE06's."], "work_of_adhesion_J_per_m2": 2.37, "work_to_part_J_per_m2": 2.37, "work_to_part_before_sides_relax_J_per_m2": 3.23, "work_to_part_by_PET_MAD_J_per_m2": 1.6, "contact_angle_degrees": 109, "metal_surface_energy_J_per_m2": 3.55, "ceramic_surface_energy_mean_of_both_faces_J_per_m2": 1.81, "first_layer_above_highest_ceramic_atom_angstrom": 1.01, "first_layer_to_nearest_ceramic_atom": {"Ir–N": {"least_angstrom": 1.98, "mean_angstrom": 2.41}, "Ir–Ta": {"least_angstrom": 2.45, "mean_angstrom": 3.08}}, "in_the_top_angstrom_of_a_cell_of_the_bare_face": "2 N and 1 Ta", "area_angstrom2": 112.2, "film_principal_strains": [0.0699, -0.0487], "angle_as_laid_between_film_shortest_in_plane_bond_and_face_shortest_repeat_degrees": 0.0, "k_mesh": [3, 2, 1], "electron_barrier_with_HSE06_edges_eV": 0.48, "ceramic_HSE06_gap_on_its_mesh_eV": 2.29, "barrier_range_over_the_middle_atoms_eV": 0.8, "barrier_definition": "The bulk's HSE06 conduction edge, lined up on the electrostatic potential at the slab's middle atoms, less the slab's r²SCAN+rVV10 Fermi level. The range is the span of those atoms' line-ups. That span is between single sites of a thin, relaxed slab, and isn't the mean's error. In 173 test designs the innermost atoms alone moved the mean by at most about 0.25 eV.", "bulk_HSE06_and_r2SCAN_edges_seconds_on_16_CPUs": 50, "crystals": ["Ta₃N₅ is indexed in Cmcm, with a = 3.869 Å, b = 10.242 Å, c = 10.269 Å, as DFT relaxed it. It started from the Crystallography Open Database's entry 1005006, which PET-MAD relaxed first."], "structure_relaxed_by_PET_MAD": {"cell_angstrom": [[7.737, 0.0, 0.0], [0.0, 14.504, 0.0], [0.0, 0.0, 29.315]], "elements": ["N", "N", "Ta", "Ta", "N", "N", "N", "N", "Ta", "Ta", "N", "N", "Ta", "Ta", "N", "N", "N", "N", "Ta", "Ta", "N", "N", "Ta", "Ta", "N", "N", "N", "N", "Ta", "Ta", "N", "N", "N", "N", "Ta", "Ta", "N", "N", "N", "N", "Ta", "Ta", "N", "N", "Ta", "Ta", "N", "N", "N", "N", "Ta", "Ta", "N", "N", "Ta", "Ta", "N", "N", "N", "N", "Ta", "Ta", "N", "N", "N", "N", "Ta", "Ta", "N", "N", "N", "N", "Ta", "Ta", "N", "N", "Ta", "Ta", "N", "N", "N", "N", "Ta", "Ta", "N", "N", "Ta", "Ta", "N", "N", "N", "N", "Ta", "Ta", "N", "N", "Ir", "Ir", "Ir", "Ir", "Ir", "Ir", "Ir", "Ir", "Ir", "Ir", "Ir", "Ir", "Ir", "Ir", "Ir", "Ir", "Ir", "Ir", "Ir", "Ir", "Ir", "Ir", "Ir", "Ir", "Ir", "Ir", "Ir", "Ir", "Ir", "Ir", "Ir", "Ir", "Ir", "Ir", "Ir", "Ir", "Ir", "Ir", "Ir", "Ir", "Ir", "Ir", "Ir", "Ir", "Ir", "Ir", "Ir", "Ir", "Ir", "Ir", "Ir", "Ir", "Ir", "Ir", "Ir", "Ir", "Ir", "Ir", "Ir", "Ir"], "positions_angstrom": [[3.867, 0.486, 5.5], [7.736, 0.486, 5.5], [1.933, 0.305, 6.056], [5.802, 0.305, 6.056], [7.736, 6.814, 6.424], [3.868, 6.814, 6.424], [1.934, 9.302, 6.699], [5.802, 9.302, 6.699], [7.737, 8.591, 7.091], [3.868, 8.591, 7.091], [1.933, 13.097, 6.981], [5.802, 13.097, 6.981], [1.934, 11.202, 7.47], [5.802, 11.202, 7.47], [7.736, 3.656, 7.608], [3.868, 3.656, 7.608], [7.737, 10.793, 7.864], [3.868, 10.793, 7.864], [1.933, 3.276, 8.118], [5.802, 3.276, 8.118], [1.933, 1.162, 7.839], [5.802, 1.162, 7.839], [7.736, 5.824, 8.02], [3.868, 5.824, 8.02], [1.934, 5.338, 8.497], [5.802, 5.338, 8.497], [7.737, 7.782, 8.84], [3.868, 7.782, 8.84], [1.934, 14.047, 8.973], [5.802, 14.047, 8.973], [1.934, 11.832, 9.39], [5.802, 11.832, 9.39], [7.737, 13.71, 9.492], [3.868, 13.71, 9.492], [7.737, 11.438, 9.862], [3.868, 11.438, 9.862], [1.933, 3.105, 10.029], [5.802, 3.105, 10.029], [7.737, 5.566, 10.435], [3.868, 5.566, 10.435], [1.934, 5.056, 10.703], [5.803, 5.056, 10.703], [0.0, 9.701, 10.712], [3.869, 9.701, 10.712], [0.0, 7.664, 10.85], [3.869, 7.664, 10.85], [1.934, 0.124, 11.139], [5.803, 0.124, 11.139], [1.934, 7.185, 11.331], [5.803, 7.185, 11.331], [0.001, 14.149, 11.692], [3.868, 14.164, 11.684], [-0.056, 12.129, 11.802], [3.922, 12.15, 11.797], [1.94, 2.193, 11.808], [5.804, 2.193, 11.805], [7.74, 1.72, 12.138], [3.876, 1.736, 12.139], [1.937, 4.144, 12.454], [5.826, 4.155, 12.46], [7.734, 10.389, 12.636], [3.864, 10.4, 12.627], [7.721, 8.156, 12.963], [3.865, 8.152, 12.924], [1.933, 10.105, 13.064], [5.8, 10.017, 13.175], [1.927, 7.826, 13.387], [5.774, 7.847, 13.399], [7.772, 14.001, 13.75], [3.824, 14.069, 13.766], [1.957, 1.945, 14.042], [5.808, 1.943, 14.046], [7.759, 1.465, 14.456], [3.897, 1.55, 14.528], [1.915, 6.135, 14.429], [5.856, 6.153, 14.467], [1.935, 4.021, 14.384], [5.83, 4.03, 14.387], [7.743, 11.116, 14.681], [3.859, 11.221, 14.58], [7.749, 3.639, 14.877], [3.88, 3.636, 14.889], [1.942, 10.64, 15.115], [5.765, 10.675, 15.159], [2.1, 8.692, 15.27], [5.495, 8.723, 15.482], [7.753, 13.141, 15.552], [3.828, 13.152, 15.493], [1.964, 12.51, 16.049], [5.792, 12.608, 15.906], [7.752, 0.594, 16.151], [4.021, 0.591, 16.282], [1.947, 7.013, 16.195], [5.823, 6.963, 16.24], [7.764, 7.162, 16.711], [3.888, 6.285, 16.801], [10.486, 23.168, 18.252], [10.347, 20.247, 18.285], [10.336, 17.596, 18.188], [10.291, 15.139, 17.734], [10.199, 25.829, 17.776], [7.795, 23.218, 18.112], [7.755, 20.128, 18.12], [7.76, 17.384, 18.204], [7.79, 14.509, 18.048], [7.644, 26.051, 18.198], [13.023, 23.947, 17.606], [12.895, 20.012, 18.175], [12.928, 17.402, 18.248], [12.832, 14.681, 18.112], [12.786, 26.578, 17.829], [11.736, 24.963, 19.751], [11.642, 21.705, 20.067], [11.625, 18.759, 20.152], [11.601, 15.939, 20.048], [11.605, 13.092, 19.997], [9.11, 24.643, 19.962], [9.051, 21.733, 20.035], [9.037, 18.848, 20.05], [9.045, 15.869, 20.023], [9.037, 13.014, 19.965], [6.483, 24.482, 19.995], [6.448, 21.704, 20.023], [6.476, 18.851, 20.046], [6.466, 15.92, 20.022], [6.45, 13.19, 19.918], [10.336, 23.165, 21.898], [10.336, 20.264, 21.898], [10.336, 17.364, 21.898], [10.336, 14.463, 21.898], [10.336, 26.066, 21.898], [7.757, 23.165, 21.898], [7.757, 20.264, 21.898], [7.757, 17.364, 21.898], [7.757, 14.463, 21.898], [7.757, 26.066, 21.898], [12.916, 23.165, 21.898], [12.916, 20.264, 21.898], [12.916, 17.364, 21.898], [12.916, 14.463, 21.898], [12.916, 26.066, 21.898], [11.626, 24.615, 23.815], [11.626, 21.714, 23.815], [11.626, 18.814, 23.815], [11.626, 15.913, 23.815], [11.626, 13.012, 23.815], [9.047, 24.615, 23.815], [9.047, 21.714, 23.815], [9.047, 18.814, 23.815], [9.047, 15.913, 23.815], [9.047, 13.012, 23.815], [6.468, 24.615, 23.815], [6.468, 21.714, 23.815], [6.468, 18.814, 23.815], [6.468, 15.913, 23.815], [6.468, 13.012, 23.815]]}, "structure_relaxed_by_DFT": {"cell_angstrom": [[7.737, 0.0, 0.0], [0.0, 14.504, 0.0], [0.0, 0.0, 29.315]], "elements": ["N", "N", "Ta", "Ta", "N", "N", "N", "N", "Ta", "Ta", "N", "N", "Ta", "Ta", "N", "N", "N", "N", "Ta", "Ta", "N", "N", "Ta", "Ta", "N", "N", "N", "N", "Ta", "Ta", "N", "N", "N", "N", "Ta", "Ta", "N", "N", "N", "N", "Ta", "Ta", "N", "N", "Ta", "Ta", "N", "N", "N", "N", "Ta", "Ta", "N", "N", "Ta", "Ta", "N", "N", "N", "N", "Ta", "Ta", "N", "N", "N", "N", "Ta", "Ta", "N", "N", "N", "N", "Ta", "Ta", "N", "N", "Ta", "Ta", "N", "N", "N", "N", "Ta", "Ta", "N", "N", "Ta", "Ta", "N", "N", "N", "N", "Ta", "Ta", "N", "N", "Ir", "Ir", "Ir", "Ir", "Ir", "Ir", "Ir", "Ir", "Ir", "Ir", "Ir", "Ir", "Ir", "Ir", "Ir", "Ir", "Ir", "Ir", "Ir", "Ir", "Ir", "Ir", "Ir", "Ir", "Ir", "Ir", "Ir", "Ir", "Ir", "Ir", "Ir", "Ir", "Ir", "Ir", "Ir", "Ir", "Ir", "Ir", "Ir", "Ir", "Ir", "Ir", "Ir", "Ir", "Ir", "Ir", "Ir", "Ir", "Ir", "Ir", "Ir", "Ir", "Ir", "Ir", "Ir", "Ir", "Ir", "Ir", "Ir", "Ir"], "positions_angstrom": [[3.867, 0.486, 5.5], [7.736, 0.486, 5.5], [1.933, 0.305, 6.056], [5.802, 0.305, 6.056], [7.736, 6.814, 6.424], [3.868, 6.814, 6.424], [1.934, 9.302, 6.699], [5.802, 9.302, 6.699], [7.737, 8.591, 7.091], [3.868, 8.591, 7.091], [1.933, 13.097, 6.981], [5.802, 13.097, 6.981], [1.934, 11.202, 7.47], [5.802, 11.202, 7.47], [7.736, 3.656, 7.608], [3.868, 3.656, 7.608], [7.737, 10.793, 7.864], [3.868, 10.793, 7.864], [1.933, 3.276, 8.118], [5.802, 3.276, 8.118], [1.933, 1.162, 7.839], [5.802, 1.162, 7.839], [7.736, 5.824, 8.02], [3.868, 5.824, 8.02], [1.934, 5.338, 8.497], [5.802, 5.338, 8.497], [7.737, 7.782, 8.84], [3.868, 7.782, 8.84], [1.934, 14.047, 8.973], [5.802, 14.047, 8.973], [1.934, 11.832, 9.39], [5.802, 11.832, 9.39], [7.737, 13.71, 9.492], [3.868, 13.71, 9.492], [7.737, 11.438, 9.862], [3.868, 11.438, 9.862], [1.933, 3.105, 10.029], [5.802, 3.105, 10.029], [7.737, 5.566, 10.435], [3.868, 5.566, 10.435], [1.934, 5.056, 10.703], [5.803, 5.056, 10.703], [0.0, 9.701, 10.712], [3.869, 9.701, 10.712], [0.0, 7.664, 10.85], [3.869, 7.664, 10.85], [1.934, 0.124, 11.139], [5.803, 0.124, 11.139], [1.934, 7.185, 11.331], [5.803, 7.185, 11.331], [0.001, 14.148, 11.683], [3.869, 14.153, 11.694], [-0.03, 12.126, 11.781], [3.89, 12.142, 11.787], [1.941, 2.196, 11.801], [5.803, 2.2, 11.805], [7.739, 1.732, 12.096], [3.874, 1.72, 12.133], [1.951, 4.15, 12.437], [5.796, 4.162, 12.449], [7.728, 10.39, 12.626], [3.872, 10.394, 12.629], [7.719, 8.132, 12.958], [3.871, 8.137, 12.935], [1.934, 10.037, 13.064], [5.804, 9.996, 13.14], [1.932, 7.831, 13.404], [5.782, 7.842, 13.44], [7.771, 14.015, 13.701], [3.847, 14.054, 13.762], [1.959, 1.924, 14.0], [5.798, 1.923, 14.011], [7.753, 1.431, 14.428], [3.884, 1.526, 14.519], [1.916, 6.093, 14.404], [5.786, 6.126, 14.502], [1.929, 4.018, 14.363], [5.822, 4.036, 14.374], [7.747, 11.117, 14.628], [3.864, 11.156, 14.57], [7.742, 3.635, 14.806], [3.876, 3.603, 14.868], [1.945, 10.588, 15.093], [5.776, 10.667, 15.135], [1.967, 8.648, 15.283], [5.581, 8.722, 15.461], [7.771, 13.124, 15.508], [3.83, 13.167, 15.508], [1.962, 12.479, 15.948], [5.799, 12.625, 15.826], [7.792, 0.628, 16.131], [3.883, 0.567, 16.294], [1.821, 6.895, 16.177], [5.765, 6.933, 16.285], [7.688, 7.248, 16.752], [3.728, 7.052, 16.991], [10.757, 23.115, 18.091], [10.418, 20.018, 18.112], [10.39, 17.369, 18.145], [10.403, 14.695, 17.969], [10.266, 25.829, 17.735], [7.892, 23.257, 18.083], [7.804, 20.096, 18.013], [7.821, 17.403, 18.1], [7.837, 14.254, 17.909], [7.67, 26.006, 18.166], [13.217, 24.016, 17.548], [12.935, 20.052, 18.222], [12.983, 17.391, 18.147], [12.986, 14.754, 17.981], [12.806, 26.615, 17.751], [11.812, 24.969, 19.689], [11.703, 21.591, 19.996], [11.686, 18.679, 20.056], [11.682, 15.883, 19.954], [11.683, 13.078, 19.942], [9.206, 24.6, 19.883], [9.146, 21.745, 19.892], [9.107, 18.821, 19.954], [9.1, 15.87, 19.911], [9.12, 13.006, 19.836], [6.562, 24.448, 19.945], [6.518, 21.707, 19.894], [6.542, 18.793, 19.959], [6.543, 15.919, 19.922], [6.519, 13.184, 19.859], [10.411, 23.135, 21.82], [10.411, 20.234, 21.82], [10.411, 17.334, 21.82], [10.411, 14.433, 21.82], [10.411, 26.036, 21.82], [7.832, 23.135, 21.82], [7.832, 20.234, 21.82], [7.832, 17.334, 21.82], [7.832, 14.433, 21.82], [7.832, 26.036, 21.82], [12.99, 23.135, 21.82], [12.99, 20.234, 21.82], [12.99, 17.334, 21.82], [12.99, 14.433, 21.82], [12.99, 26.036, 21.82], [11.701, 24.585, 23.738], [11.701, 21.685, 23.738], [11.701, 18.784, 23.738], [11.701, 15.883, 23.738], [11.701, 12.982, 23.738], [9.122, 24.585, 23.738], [9.122, 21.685, 23.738], [9.122, 18.784, 23.738], [9.122, 15.883, 23.738], [9.122, 12.982, 23.738], [6.543, 24.585, 23.738], [6.543, 21.685, 23.738], [6.543, 18.784, 23.738], [6.543, 15.883, 23.738], [6.543, 12.982, 23.738]]}, "run_times": ["search of a film's placings with PET-MAD (156 atoms): 227 s on 16 vCPUs (AMD EPYC).", "r²SCAN+rVV10 relaxation of a slab, 5 runs (60 to 156 atoms): 42 to 1,610 s each on 16 vCPUs (AMD EPYC).", "r²SCAN+rVV10 levels of a slab (156 atoms): 96 s on 16 vCPUs (AMD EPYC)."]}